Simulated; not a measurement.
{"formula": "Pt9Sn2Bi", "space_group": "P4/mmm", "property": "Mössbauer parameters", "of": {"nucleus": "119Sn"}, "method": {"name": "r²SCAN", "program": "dft", "known_error": "In our tests its isomer shifts missed 27 measured ones by 0.12 mm/s on average, and its splittings were typically a quarter off, and too large for tin(II)."}, "notes": ["The parameters are for atoms at rest. Velocities are for the γ ray of 23.87 keV. The splitting has the sign of eQVzz, for the excited level's tabulated quadrupole moment Q of −132 mb (Stone, IAEA, INDC(NDS)-0833, 2021).", "The isomer shift is against CaSnO₃ or SnO₂, from the density at the nucleus by a straight line that is fitted to the measured shifts of 27 sites. How well it ranks similar crystals hasn't been tested.", "Spin–orbit coupling is left out, which can move the gradients at and beside Pt, Sn and Bi. In our tests it moved some heavy elements' by next to nothing, and Bi's in Bi₂Se₃ by over half."], "structure": {"cell": {"a": 4.068, "c": 12.156}, "sites": [["Pt", "1a", 0, 0, 0], ["Pt", "2e", 0, 0.5, 0.5], ["Pt", "2g", 0, 0, 0.3361], ["Pt", "4i", 0, 0.5, 0.1756], ["Sn", "2h", 0.5, 0.5, 0.3377], ["Bi", "1c", 0.5, 0.5, 0]], "relaxed_in": "r²SCAN", "starting_structure": "a calculated one from the Alexandria database"}, "values": {"sites": {"Sn": {"isomer_shift_mm_per_s": 1.36, "quadrupole_splitting_mm_per_s": 0.14, "Vzz_1e21_V_per_m2": -1.64, "asymmetry": 0, "Vzz_axis": "along c"}}}, "ground_state": {"method": "r²SCAN", "program": "dft", "energy_above_hull_meV_per_atom": 66, "magnetic_order": "none"}, "notes_on_the_results": {"notes": ["By Löwdin's projections, Sn's valence shell holds 1.43 s and 2.56 p electrons, of which the p orbital along the axis of Vzz holds 0.86 electrons, and the two across it 0.85 each on average. These counts move charge from anions to cations, so they compare only between sites with like neighbours, and to about 0.03 electron. In our tests an imbalance of under 0.2 electron followed the gradient poorly. In a few test crystals an s electron was worth about +3.6 mm/s of shift, and a p electron −0.4.", "The remaining notes are on the crystal's structure and ground state.", "Spin–orbit coupling takes the ground state's density of states at the Fermi level from 0.30 to 0.37 per eV per atom."]}, "run_times": {"this_property": ["r²SCAN single point with electric field gradients (12 atoms, 968 k-points): 20 s on 16 vCPUs (Intel Xeon).", "r²SCAN single point with electric field gradients (12 atoms, 432 k-points): 33 s on 4 vCPUs (Intel Xeon).", "r²SCAN single point (12 atoms, 432 k-points): 39 s on 4 vCPUs (Intel Xeon).", "Together these used 10 vCPU-minutes."]}}